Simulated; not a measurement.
{"formula": "BaMgGeS4", "space_group": "P2_1/m", "property": "effective masses", "method": {"name": "r²SCAN+rVV10 without spin–orbit coupling or phonons, as the bare bands' conductivity masses, averaged over each edge's carriers at 300 K", "program": "The DFT code and BoltzTraP2 26.3.1", "known_error": "In our tests against HSE06 with spin–orbit coupling, r²SCAN's mean masses were 8% off for the electrons of 12 semiconductors and 13% off for the holes of nine, which were mostly too light."}, "notes": ["A carrier's mass is the harmonic mean over directions.", "The distance to the next band is the least at one k-point, among the states within 0.1 eV of the edge.", "Coordinates of k are in the reciprocal axes of the conventional cell.", "The remaining notes are on the crystal's structure and ground state.", "The gap in r²SCAN+rVV10 is typically 20 to 30% too narrow, by our tests."], "caution": "The crystal's structure or ground state is in some doubt; see the notes after the results.", "structure": {"cell": {"a": 6.119, "b": 6.819, "c": 8.376, "beta": 105.5}, "sites": [["Ba", "2e", 0.2375, 0.25, 0.0604], ["Mg", "2e", 0.1613, 0.25, 0.5135], ["Ge", "2e", 0.7696, 0.25, 0.6802], ["S", "2e", 0.5223, 0.25, 0.4395], ["S", "2e", 0.6609, 0.25, 0.9086], ["S", "4f", 0.0261, 0.0074, 0.7102]], "relaxed_in": "r²SCAN+rVV10", "starting_structure": "a calculated one from the Alexandria database"}, "values": {"electron_mass_mₑ": 0.82, "electron_masses_by_direction_mₑ": {"along b": 0.59, "along [101]": 0.63, "at 18° from [10−1]": 2.4}, "electron_density_of_states_mass_mₑ": 0.92, "effective_density_of_conduction_states_at_300_K_per_cm3": 2.2e+19, "conduction_bottom_at": "zone-boundary point k = (0.5, 0, 0)", "distance_to_the_next_conduction_band_eV": 0.5, "hole_mass_mₑ": 1.3, "hole_masses_by_direction_mₑ": {"along b": 0.45, "at 7° from a": 9.5, "at 7° from the normal to the ab plane": 28}, "hole_density_of_states_mass_mₑ": 2.8, "effective_density_of_valence_states_at_300_K_per_cm3": 1.2e+20, "valence_top_at": "Γ", "distance_to_the_next_valence_band_eV": 0.69}, "ground_state": {"method": "r²SCAN+rVV10", "program": "dft", "energy_above_hull_meV_per_atom": 84, "magnetic_order": "none"}, "notes_on_the_results": {"notes": ["The remaining notes are on the crystal's structure and ground state.", "Another structure of this formula, one built by analogy with a form of BaCdGeS₄, in space group Fdd2, lies 74 meV per atom below the crystal."]}, "run_times": {"this_property": ["r²SCAN+rVV10 single point with band energies, 5 runs (14 atoms, 30 k-points): from 10 s (bands at 50 k-points) to 21 s (bands at 320 k-points) on 16 vCPUs (AMD EPYC), summing to 79 s.", "BoltzTraP2, band interpolation and Boltzmann transport (14 atoms, 2 bands, 476 irreducible k-points): 3 s on 4 vCPUs (AMD EPYC).", "Together these used 21 vCPU-minutes."]}}